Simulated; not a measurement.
{"formula": "Li3Fe2O6", "space_group": "C2/m", "property": "electric field gradients and quadrupole couplings", "method": {"name": "r²SCAN+U (U = 2.5 eV on Fe)", "program": "dft", "known_error": "In our tests on 74 crystals, none a known magnet or with a U, 83 quadrupole couplings lay typically 10% from the measured ones, but small ones can be far off, and in four salts with nearly degenerate d orbitals Fe's Mössbauer splittings were mostly 1.6 to 3 times too large."}, "notes": ["The gradients are for atoms at rest. Vzz is the tensor's principal value of largest size. A coupling is the size of eQVzz/h, for the isotope's tabulated quadrupole moment Q (Stone, IAEA, INDC(NDS)-0833, 2021). A site's number counts its element's sites in the structure's order.", "The gradients are those of the magnetic state, whose order, uneven filling of the orbitals or slight distortion can give a site a gradient or an asymmetry that the structure's symmetry forbids. Where it makes a site's atoms differ, the largest is given. An NQR line leaves out the hyperfine field of that order, which would split it.", "The remaining notes are on the crystal's structure and ground state.", "r²SCAN+U can choose the wrong magnetic order, or give one to a crystal that really has none."], "caution": "Some of these results are doubtful; see the notes after them.", "values": {"sites": {"Li1": {"Vzz_1e21_V_per_m2": -0.23, "asymmetry": 0.01, "Vzz_axis": "towards a neighbouring O", "isotope": "7Li", "quadrupole_coupling_size_MHz": 0.219, "highest_NQR_line_MHz": 0.11}, "Li2": {"Vzz_1e21_V_per_m2": 0.14, "asymmetry": 0.17, "Vzz_axis": "at 89° to its shortest bond (to O)", "isotope": "7Li", "quadrupole_coupling_size_MHz": 0.133, "highest_NQR_line_MHz": 0.067}, "Fe": {"Vzz_1e21_V_per_m2": 0.95, "asymmetry": 0.2}, "O1": {"Vzz_1e21_V_per_m2": 10.2, "asymmetry": 0.66, "isotope": "17O", "quadrupole_coupling_size_MHz": 6.32, "highest_NQR_line_MHz": 1.77}, "O2": {"Vzz_1e21_V_per_m2": -8.7, "asymmetry": 0.41, "isotope": "17O", "quadrupole_coupling_size_MHz": 5.38, "highest_NQR_line_MHz": 1.57}}}, "structure": {"cell": {"a": 4.947, "b": 8.61, "c": 4.951, "beta": 108.85}, "sites": [["Li", "2a", 0, 0, 0], ["Li", "4g", 0, 0.3516, 0], ["Fe", "4h", 0, 0.1692, 0.5], ["O", "4i", 0.2059, 0, 0.731], ["O", "8j", 0.224, 0.1887, 0.2683]], "relaxed_in": "r²SCAN+U (U = 2.5 eV on Fe)", "starting_structure": "a calculated one from the Alexandria database"}, "ground_state": {"method": "r²SCAN+U", "program": "dft", "energy_above_hull_meV_per_atom": 90, "magnetic_order": "antiferromagnetic"}, "notes_on_the_results": {"notes": ["At Fe, O1 and O2, a coarser mesh of k-points may change the gradient by up to a quarter, or by 0.04 × 10²¹ V/m² where it is small.", "The remaining notes are on the crystal's structure and ground state.", "Another structure of this formula, one from the Materials Project in space group P1, lies 5 meV per atom below the crystal.", "Against the structure on which the magnetic orders were first compared, the lowest one's relaxation strains the crystal by up to 1.4%.", "The electrons with a U may settle in several states, and this is the lowest that a search found in this cell.", "The crystal comes out as a metal with its U, which suits insulators: a U favours moments, and an order of charges or orbitals that would open a gap can be missed."]}, "run_times": {"this_property": ["r²SCAN+U single point with electric field gradients, 2 runs (22 atoms, spin-polarised): 43 s (432 k-points) and 88 s (936 k-points) on 16 vCPUs (Intel Xeon)."]}}